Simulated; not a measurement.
{"formula": "Sr6Pt2N", "space_group": "P2_1/c", "property": "Bader charges", "method": {"name": "r²SCAN, with Bader's analysis of the density", "program": "our DFT code", "known_error": "In our tests on over 100 crystals, our DFT code's and VASP's mean charges of an element differed by 0.01 e in the median, and by about 0.3 e at most, in perchlorates, where our DFT code's match a calculation with all the electrons."}, "notes": ["Sites are numbered by element in the order of the structure's list, and are given only where an element's atoms differ by 0.05 e or more.", "A Bader charge is not an oxidation state: in a salt it's usually smaller, and in an alloy it also counts how the atoms share the space.", "Our own script averages the atoms' charges, and gives any maximum of the density on a bond between two like atoms of a non-metal or metalloid to those atoms.", "Electrons between the atoms, as in an electride, count as an atom's unless the density has a maximum there.", "The values leave out spin–orbit coupling."], "structure": {"cell": {"a": 7.063, "b": 8.006, "c": 12.184, "beta": 124.74}, "sites": [["Sr", "4e", 0.1144, 0.0398, 0.2388], ["Sr", "4e", 0.2111, 0.7046, 0.0609], ["Sr", "4e", 0.3654, 0.1532, 0.0619], ["Pt", "4e", 0.2883, 0.1089, 0.7499], ["N", "2a", 0, 0, 0]], "relaxed_in": "r²SCAN", "starting_structure": "a calculated one from the Alexandria database"}, "values": {"mean_charges_e": {"Sr": 1.16, "Pt": -2.48, "N": -2.0}, "charges_of_unlike_sites_e": {"Sr1": 1.13, "Sr2": 1.15, "Sr3": 1.21}, "mean_basin_volumes_Å3": {"Sr": 25.5, "Pt": 54.6, "N": 21.0}}, "ground_state": {"method": "r²SCAN", "program": "our DFT code", "energy_above_hull_meV_per_atom": 31, "magnetic_order": "none"}, "run_times": {"this_property": ["Our DFT code, r²SCAN single point with Bader charges (18 atoms, 144 k-points): 23 s on 16 vCPUs (AMD EPYC)."]}}